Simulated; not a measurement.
{"property": "capture of carriers at a defect's level", "host": "α-Al₂O₃", "formula": "Al2O3", "space_group": "R-3c", "defect": "Cl on a site of O next to Zn on a site of Al", "symbol": "Cl_O–Zn_Al", "level": "(+2/+1)", "series": ["Capture at the levels of Cl_O–Zn_Al in α-Al₂O₃", "Capture at the (+2/+1) level of Cl_O in α-Al₂O₃, alone and with a neighbouring defect", "Capture at the (+2/+1) level of Zn_Al in α-Al₂O₃, alone and with a neighbouring defect"], "method": "Every value is calculated by DFT, and not measured, in our plane-wave PAW DFT code. Each is under its method's name: the screened hybrid HSE06; DD-r²SCAN, which is r²SCAN with a share of 1/ε∞ = 0.322 of unscreened exact exchange; the middle-range hybrid HISS; or plain r²SCAN, whose gap is too narrow. The cell has 190 sites, on r²SCAN's lattice, with one mean-value k-point and smooth cutoffs centred on 510 eV (HSE06 and HISS) and 540 eV (DD-r²SCAN and r²SCAN). Each charge's start came from a search of many sites, shapes and spins in r²SCAN and HSE06, on an earlier build. HSE06 relaxed those starts. To find two states that a downhill path joins, one charge's structure is then given the other charge and relaxed. Each method relaxed both states at those spins, and followed each along the line through the minima, with closed shells kept unpolarised. Lower electronic states were searched for at both minima's structures, and not at the other points. The points take a looser SCF tolerance than the default, which moved a test's energy by under 0.2 meV. Where the carrier leaves its orbital on the defect, the difference of the two curves is extended as a straight line. Levels have Kumagai and Oba's correction (Phys. Rev. B 89, 195205), and count from that method's own band edges. The ions beyond the cell are added, as a second vibration that a point charge displaces, to the relaxation energies, Huang–Rhys factors, light, barriers and cross-sections. Cross-sections follow Alkauskas, Yan and Van de Walle (Phys. Rev. B 90, 075202), on each method's anharmonic curves. All take HSE06's electron–phonon coupling with the bands within 26 meV of the edge, uncorrected for the cell's charge, and a point charge's Sommerfeld factor at HSE06's harmonic mean mass. That analysis is by our own code. There is no spin–orbit coupling, dispersion term, vibrational entropy or narrowing of the gap by vibrations.", "lab_check": {"result": "This kind missed most of the marks that were set before it was compared with measurements. Only its levels passed. The figures are HSE06's, mostly for Si, Ge and GaN, and no gate oxide or silicon nitride was checked.", "levels": "Passed in HSE06 and DD-r²SCAN, and missed in the other two. 55 of 57 were found, and missed by 0.13 eV on average (10% of the gap), and by up to 0.67. DD-r²SCAN's missed by 0.13, HISS's by 0.18 and r²SCAN's by 0.28. Differences within a host missed by 0.14 eV, which is 90% of their mean size, though those over 0.2 eV had the right sign in 93% of pairs. The only three in oxides (Ga₂O₃ and ZnO) were all about 0.4 eV too shallow (34 to 71% of their depth). HSE06's gaps of GaN and AlN are 8% too narrow, and the other hybrids' 5 to 16% too wide. Oxides' gaps may be further off.", "relaxation_energies": "Missed. 20 were too large by 0.17 eV on average (53% of the measured mean), as an offset and not a factor, and the other hybrids' were larger still. In GaN about 0.07 eV of that comes from how the measured ones are defined. Changes within a host were good to 28%, and those over 0.1 eV had the right sign in 96% of pairs. Ten phonon energies were 37% too low, largely as they leave out the ions beyond the cell.", "light": "Missed. All 16 energies were too low, by 0.45 eV on average (17%; DD-r²SCAN's missed by 12% and HISS's by 11%) and by up to 1.3 in ZnO, though changes over 0.2 eV within a host all had the right sign. Ten widths in GaN were within 11% on average, but their order was unreliable.", "cross_sections": "Missed badly. 30 of 44 got a value. The 16 that release under three times their relaxation energy were off by a median factor of 10, and by up to 10⁵. The other 14 were off by a median factor of about 6,000, and by up to 10¹⁰ or more, nearly all too low, as were all 7 at attractive centres.", "barriers": "Missed. The cross-sections' own had a value for only 11, which missed by 0.02 eV on average, or as much as their size. Of the 16 classical barriers on the curves, 8 were under 0.1 eV, and the rest were 0.12 to 2.3 eV. So a high barrier or a small cross-section here doesn't show that the real capture is slow."}, "known_error": "A random sample, of 69 levels of 25 defects, was repeated in HSE06 in a cell about twice as large, at one k-point. In gaps over 2 eV the levels moved by 0.3% of the gap on average, the relaxation energies by 1.5% of their mean and the barriers by 5% of theirs. In narrower gaps those were 1.3%, 7% and 27%, the last mostly in a few cases. Cross-sections typically moved under twofold, but at worst by over 10⁵ (in Ge). By the later, fuller set of those repeats, about one in nine distances between the minima, and one in seven Huang–Rhys factors, moved by 10% or more. Searching 26 crossings in all coordinates changed their barriers by about 20% of their mean, and lowered 5 by over 0.1 eV. In a small cell, VASP's HSE06 repeated 172 sums of the two relaxation energies to 0.3% of their mean in the wider gaps, and to 0.5% in the narrower. In one more it ended in another electronic state, and was 55% higher. A barrier that rests on an extended curve is rough. Searching 61 defects again, with three times the random moves, found a lower state at 7 of their 183 stable charges (4%).", "definitions": "Q is the mass-weighted distance along the straight line from the higher charge's minimum (x = 0) to the lower's (x = 1). A charge's relaxation energy is its energy at the other's structure above its own minimum. Its phonon energy is from the cell's curvature along Q about that minimum, and its Huang–Rhys factor counts the phonons in its relaxation. A barrier on the curves is the least classical energy at which the two states meet, with the carrier at its band's edge. Tunnelling or a crossing off the line can make a real activation energy far lower, and a repulsive centre's field adds to it. Marcus's is (released − λ)²/4λ, for the mean relaxation energy λ, where the two are within twofold. A capture is inverted if it releases more than the final charge's relaxation energy. Light's energies are vertical ones, between the level and that band's edge. They're given where they lie in the gap and both charges keep the carrier on the defect, and don't show that it glows. A width is at half height, for a Gaussian. It takes one vibration along the line for all those in the cell, and so is narrower than they would give wherever soft and stiff ones both take part. A cross-section is for direct capture by many phonons alone, into one final structure, and is the coefficient over √(3kT/m), with the density-of-states mass. It leaves out capture through excited or hydrogen-like states, other vibrations, Auger capture and light, so a real one can be far larger. The carrier is taken to be in its band, though many oxides trap holes by themselves. A host's atom between the sites, with an empty site beside it, has sometimes just swung aside by about 1 Å, with its bonds whole. A small v is a vacancy.", "notes_with_values_in_HSE06_unless_they_name_another_method": ["Some of these results are doubtful; see the notes after them."], "band_gap_eV": {"HSE06": 8.11, "DD-r²SCAN": 10.15, "HISS": 9.45, "r²SCAN": 7.15}, "level_above_valence_band_eV": {"HSE06": 0.55, "DD-r²SCAN": 1.61, "HISS": 1.04, "r²SCAN": -0.14}, "distance_between_the_minima_u½Å": {"HSE06": 3.74, "DD-r²SCAN": 3.58, "HISS": 3.37, "r²SCAN": 4.25}, "longest_move_of_an_atom_Å": {"HSE06": 0.4, "DD-r²SCAN": 0.37, "HISS": 0.34, "r²SCAN": 0.47}, "part_of_each_relaxation_energy_from_ions_beyond_the_cell_eV": 0.39, "states": [{"charge": 2, "net_spin_μB": 2, "structure_in_HSE06": "One Zn lies between the sites, with 3 O at 1.86 to 1.87 Å and 1 Cl at 2.61 Å. One Cl lies on a 4-fold site of O, with 3 Al at 2.19 to 2.24 Å, 7 O at 2.60 to 2.83 Å and 1 Zn at 2.61 Å. A 6-fold site of Al is empty, 1.05 Å from the Zn and 1.80 Å from the Cl. Those two atoms are 2.61 Å apart.", "relaxation_is_a_rough_one_from_an_extended_curve_in": "HSE06 and r²SCAN", "relaxation_energy_eV": {"HSE06": 1.27, "DD-r²SCAN": 1.6, "HISS": 1.55, "r²SCAN": 0.76}, "phonon_energy_meV": {"HSE06": 25, "DD-r²SCAN": 29, "HISS": 30, "r²SCAN": 17}, "Huang_Rhys_factor": {"HSE06": 38.0, "DD-r²SCAN": 45.0, "HISS": 42.0, "r²SCAN": 25.0}}, {"charge": 1, "net_spin_μB": 1, "structure_in_HSE06": "One Zn lies 0.65 Å from a 6-fold site of Al, with 3 O at 1.84 to 1.90 Å and 1 Cl at 2.41 Å. One Cl lies on a 4-fold site of O, with 3 Al at 2.14 to 2.25 Å, 1 Zn at 2.41 Å and 6 O at 2.63 to 2.75 Å. Those two atoms are 2.41 Å apart.", "relaxation_energy_eV": {"HSE06": 1.43, "DD-r²SCAN": 1.7, "HISS": 1.7, "r²SCAN": 1.01}, "phonon_energy_meV": {"HSE06": 27, "DD-r²SCAN": 31, "HISS": 32, "r²SCAN": 20}, "Huang_Rhys_factor": {"HSE06": 42.0, "DD-r²SCAN": 46.0, "HISS": 44.0, "r²SCAN": 35.0}}], "electron_capture": {"reaction": "Cl_O–Zn_Al(+2) + e⁻ → Cl_O–Zn_Al(+1)", "centre": "attractive", "energy_released_eV": {"HSE06": 7.57, "DD-r²SCAN": 8.54, "HISS": 8.4, "r²SCAN": 7.29}, "barrier_rests_on_an_extended_curve_in": "HSE06, DD-r²SCAN, HISS and r²SCAN", "barrier_on_the_curves_eV": {"HSE06": "over 2.5", "DD-r²SCAN": "over 2.5", "HISS": "over 2.5", "r²SCAN": "over 2.5"}, "Marcus's_barrier_eV": {"HSE06": "over 2.5", "DD-r²SCAN": "over 2.5", "HISS": "over 2.5", "r²SCAN": "over 2.5"}, "emitted_light_eV": {"HSE06": 6.14, "DD-r²SCAN": 6.84, "HISS": 6.7, "r²SCAN": 6.28}, "its_width_at_0_K_eV": {"HSE06": 0.57, "DD-r²SCAN": 0.66, "HISS": 0.67, "r²SCAN": 0.54}, "absorbed_light_that_frees_the_carrier_eV": {"DD-r²SCAN": 10.13}, "doubts_on_the_cross_section": "In HSE06 the capture releases over three times its relaxation energy, where one vibration gives far too little, and other routes usually take over. An attractive centre often captures much faster through its hydrogen-like states.", "direct_multiphonon_cross_section_at_300_K_cm²": {"HSE06": "under 1e-24", "DD-r²SCAN": "under 1e-24", "HISS": "under 1e-24", "r²SCAN": "under 1e-24"}, "in_HSE06": {"coupling_eV_per_u½Å": 0.021, "coupling_taken_at": "Cl_O–Zn_Al(+2)", "Sommerfeld_factor_at_300_K": 20.0}}, "hole_capture": {"reaction": "Cl_O–Zn_Al(+1) + h⁺ → Cl_O–Zn_Al(+2)", "centre": "repulsive", "energy_released_eV": {"HSE06": 0.55, "DD-r²SCAN": 1.61, "HISS": 1.04, "r²SCAN": -0.14}, "barrier_rests_on_an_extended_curve_in": "r²SCAN", "barrier_on_the_curves_eV": {"DD-r²SCAN": 0.0, "HISS": 0.05}, "Marcus's_barrier_eV": {"HSE06": 0.12, "DD-r²SCAN": 0.0, "HISS": 0.05, "r²SCAN": 0.3}, "absorbed_light_that_frees_the_carrier_eV": {"HSE06": 1.98, "DD-r²SCAN": 3.31, "HISS": 2.74, "r²SCAN": 0.87}, "direct_multiphonon_cross_section_at_300_K_cm²": {"HSE06": 2.2e-19, "DD-r²SCAN": 1.2e-17, "HISS": 2e-18, "r²SCAN": 2e-22}, "its_range_among_the_hybrids_in_decades": 1.7, "in_HSE06": {"coupling_eV_per_u½Å": 0.017, "coupling_taken_at": "Cl_O–Zn_Al(+2)", "Sommerfeld_factor_at_300_K": 0.0013, "coefficient_at_300_K_cm³_per_s": 1.8e-12, "cross_section_cm²": {"150 K": 7.4e-21, "450 K": 1.2e-18}, "its_activation_energy_near_300_K_eV": 0.12}}, "agreement_between_methods": {"the_level_lies": {"in the gap's lower half": "HSE06, DD-r²SCAN and HISS", "outside the gap": "r²SCAN"}, "the_lower_barrier_on_the_curves_is": {"the hole's": "HSE06, DD-r²SCAN, HISS and r²SCAN"}, "the_electron's_capture_is": {"inverted": "HSE06, DD-r²SCAN, HISS and r²SCAN"}, "the_hole's_capture_is": {"not inverted": "HSE06, HISS and r²SCAN", "inverted": "DD-r²SCAN"}, "range_of_λ_among_the_hybrids_as_percent_of_its_mean": 20}, "atoms_in_HSE06": {"orbital_that_takes_the_carrier": "By Löwdin's projections at x = 0.5 and one k-point, which can make like atoms differ, it has 62% on O4 (mostly p), 14% on O8 (mostly p) and 6% on Cl1 (mostly p), and 4% on the half of the atoms that is furthest from the defect.", "bonds_and_near_distances_that_change_most_Å_from_+2_to_+1": ["O4–O8 2.41 → 2.65", "Zn1–Cl1 2.609 → 2.414", "Al3–O4 2.059 → 1.921", "Al4–O4 1.930 → 1.821", "Al4–O7 1.925 → 2.025", "O10–Al5 1.871 → 1.969", "Al3–O6 1.831 → 1.913"], "columns": "atom | place at x = 0, in Å from the defect's middle | move to x = 1, in Å | moments at x = 0 and 1, in μB | Bader charges likewise", "nearest_atoms": ["Zn1 | 0.43 -0.03 1.10 | 0.03 -0.04 -0.39 | 0.01 0.01 | 1.34 1.34", "Cl1 | -0.89 0.02 -1.15 | -0.15 0.02 -0.04 | 0.06 0.01 | -0.83 -0.87", "O1 | 2.27 -0.10 0.87 | 0.02 0.01 0.03 | 0.02 0.01 | -1.60 -1.60", "O2 | -0.60 -1.59 0.97 | -0.02 0.01 0.01 | 0.00 0.00 | -1.61 -1.61", "O3 | -0.36 1.66 0.94 | 0.02 -0.03 0.00 | 0.00 0.01 | -1.61 -1.61", "Al1 | -2.07 -1.60 -0.27 | -0.01 -0.02 0.01 | 0.00 0.00 | 2.58 2.58", "Al2 | -2.05 1.56 -2.25 | -0.02 0.03 -0.01 | 0.00 0.00 | 2.58 2.57", "Al3 | 0.56 0.03 -2.87 | 0.04 -0.06 0.13 | 0.01 0.01 | 2.58 2.58", "O4 | 1.34 -1.33 -1.53 | -0.08 0.09 0.13 | 0.71 0.02 | -1.08 -1.67", "O5 | 1.25 1.45 -1.54 | 0.00 0.00 0.04 | 0.68 0.69 | -1.09 -1.09", "O6 | -0.48 1.40 -3.50 | 0.01 -0.01 0.03 | 0.01 0.01 | -1.71 -1.70", "Al4 | 2.90 -1.36 -0.40 | -0.09 0.01 -0.07 | 0.01 0.00 | 2.59 2.59", "Al5 | 0.39 -2.84 -2.16 | 0.07 0.10 0.05 | 0.01 0.00 | 2.59 2.59", "O7 | 4.34 -1.39 0.89 | -0.01 -0.01 0.00 | 0.00 0.00 | -1.72 -1.72", "O8 | 1.92 -2.71 -3.41 | 0.00 -0.04 -0.06 | 0.15 0.00 | -1.60 -1.72", "O9 | 2.09 2.62 -3.41 | 0.01 0.00 0.01 | 0.19 0.17 | -1.57 -1.59", "O10 | -0.29 -4.01 -3.44 | 0.02 0.01 0.02 | 0.00 0.00 | -1.73 -1.72"]}, "curves_in_HSE06": {"columns": "x | Q in u½Å | the cell's energy in eV above its own minimum, of Cl_O–Zn_Al(+2) | of Cl_O–Zn_Al(+1). Brackets mark a point that the curve leaves out, as one charge's electrons are changing their state there or before it, and a dash one that wasn't obtained.", "points": ["-1.41 | -5.27 | 2.631 | –", "-1.07 | -4.00 | 1.425 | –", "-0.73 | -2.72 | 0.621 | (2.367)", "-0.37 | -1.40 | 0.156 | (1.654)", "0.00 | 0.00 | 0.000 | 1.033", "0.25 | 0.94 | 0.063 | 0.628", "0.50 | 1.87 | 0.243 | 0.290", "0.75 | 2.81 | 0.509 | 0.075", "1.00 | 3.74 | (0.782) | 0.000", "1.34 | 5.03 | (1.052) | 0.155", "1.67 | 6.25 | – | 0.626", "1.98 | 7.40 | – | 1.438", "2.27 | 8.50 | – | 2.657"]}, "host_crystal": {"primitive_cell_Å": ["-4.7596 0.0000 0.0000", "2.3798 -4.1219 0.0000", "-2.3798 1.3740 4.3321"], "supercell_matrix": [[-2, -3, -1], [0, 2, -1], [3, 0, -1]], "nearest_image_Å": 12.7, "means_over_directions_in_r²SCAN": {"optical_permittivity": 3.1, "static_permittivity": 10.1, "mean_longitudinal_optical_phonon_meV": 108}, "masses_of_one_band_and_valley_in_HSE06": {"electron": {"density_of_states": 0.38, "harmonic_mean": 0.38}, "hole": {"density_of_states": 2.1, "harmonic_mean": 0.9}}}, "notes_on_the_results": {"notes_with_values_in_HSE06_unless_they_name_another_method": ["In Cl_O–Zn_Al(+2), Zn has left its site.", "The search for starts, in HSE06 or r²SCAN, met a state well under its own lowest Cl_O–Zn_Al(+2), at this charge or another, in which the host had rearranged further or another defect had formed. That state wasn't taken as a start.", "In r²SCAN the level lies outside the gap, so one of the two charges would give up its carrier to a band."]}, "run_times": ["HSE06 relaxation and search for lower electronic states in our DFT code, 3 runs (190 atoms): 23 to 33 s each on one H100.", "HSE06 in our DFT code: both charges' relaxations, the points of both curves, and the searches for lower electronic states (190 atoms): 211 s on one H100.", "HSE06 relaxation of the perfect supercell, and band edges in the primitive cell, in our DFT code (190 atoms): 22 s on one H200.", "HSE06 electron–phonon couplings with the band edges in our DFT code (190 atoms): 135 s on one H100.", "DD-r²SCAN in our DFT code: both charges' relaxations, the points of both curves, and the searches for lower electronic states (190 atoms): 281 s on one H100.", "DD-r²SCAN relaxation of the perfect supercell, and band edges in the primitive cell, in our DFT code (190 atoms): 14 s on one H200.", "HISS in our DFT code: both charges' relaxations, the points of both curves, and the searches for lower electronic states (190 atoms): 256 s on one H100.", "HISS relaxation of the perfect supercell, and band edges in the primitive cell, in our DFT code (190 atoms): 28 s on one H200.", "r²SCAN in our DFT code: both charges' relaxations, the points of both curves, and the searches for lower electronic states (190 atoms): 832 s on 32 vCPUs (Intel Xeon 6975P-C).", "r²SCAN relaxation of the perfect supercell, and band edges in the primitive cell, in our DFT code (190 atoms): 12 s on 32 vCPUs (AMD EPYC)."]}